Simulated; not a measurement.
{"formula": "IrInGe", "space_group": "Pnma", "property": "plasma frequency and Fermi velocity", "method": {"name": "r²SCAN", "program": "The DFT code and BoltzTraP2 26.3.1", "known_error": "In our tests on 28 metals, its plasma frequencies missed the measured ones by 13% in the median and were mostly too high, most of all in the magnets Fe and FeSn, at 1.7 and 2.6 times the measured."}, "notes": ["BoltzTraP2 interpolated the bands from 2980 irreducible k-points. The sums over the Fermi surface are at 300 K, without spin–orbit coupling. The plasma frequency is Drude's, unscreened. All electrons are taken to have one mean free path λ, which isn't calculated. Correlations that make electrons heavier are left out."], "caution": "The crystal's structure or ground state is in some doubt; see the notes after the results.", "values": {"plasma_frequency_eV": 4.39, "rms_fermi_velocity_1e5_m_per_s": 5.53, "resistivity_times_mean_free_path_1e-16_ohm_m2": 15.4, "lowest_plasma_frequency_eV": 4.07, "highest_plasma_frequency_eV": 4.65, "resistivity_times_mean_free_path_along_best_axis_1e-16_ohm_m2": 14.0, "resistivity_times_mean_free_path_along_worst_axis_1e-16_ohm_m2": 17.2}, "structure": {"cell": {"a": 6.739, "b": 3.814, "c": 8.139}, "sites": [["Ir", "4c", 0.2227, 0.25, 0.1376], ["In", "4c", 0.4613, 0.25, 0.8426], ["Ge", "4c", 0.3567, 0.25, 0.4403]], "relaxed_in": "r²SCAN", "starting_structure": "a calculated one from the Alexandria database"}, "ground_state": {"method": "r²SCAN", "program": "dft", "energy_above_hull_meV_per_atom": 56, "magnetic_order": "none"}, "notes_on_the_results": {"notes": ["The plasma frequency is 4.65 eV along b, 4.44 along a and 4.07 along c, with a root mean square of 4.39. On their own k-mesh, these sums have 0.42 states per eV and atom at the Fermi level.", "The resistivity times λ is 14.0 × 10⁻¹⁶ Ω m² along b, 15.5 along a and 17.2 along c, with a harmonic mean of 15.4.", "The remaining notes are on the crystal's structure and ground state.", "Another structure of this formula, one built by analogy with a form of PtInGe, in space group P4/nmm, lies 26 meV per atom below the crystal."]}, "run_times": {"this_property": ["r²SCAN single point with band energies, 11 runs (12 atoms, 216 k-points): from 10 s (bands at 75 k-points) to 70 s (bands at 1,128 k-points) on 16 vCPUs, summing to 5.9 min.", "BoltzTraP2, band interpolation and Boltzmann transport, 5 runs (12 atoms, 7 bands): from 5 s (75 irreducible k-points) to 56 s (2,980 irreducible k-points) on 4 vCPUs (AMD EPYC), summing to 87 s.", "Together these used 1.7 vCPU-hours."]}}